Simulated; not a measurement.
{"formula": "SrScZrPt2", "space_group": "I-4m2", "property": "optical response and colour of a metal", "method": {"name": "r²SCAN", "program": "dft", "known_error": "In our tests on 21 metals, its reflectance near 633 nm missed the measured one by 4 percentage points in the median, but by 19 to 28 in copper, TiN and AuAl₂, and in an earlier test by 38 in VN."}, "notes": ["The spectrum is that of independent particles, without local fields or spin–orbit coupling. The free electrons' damping isn't calculated, but taken as 0.1 eV. The transitions between bands are smeared by 0.1 eV, and their lifetimes, which would smooth peaks and dips, are left out.", "A reflectance is a flat surface's at normal incidence, and the colour is that of its mirror reflection in daylight. They and ε are means over polarisations. The film is free-standing and has that mean ε, and the sunlight is AM1.5G. The sphere is far smaller than the wavelength, and a value for a range is a mean over photon energy. The dip is the lowest clear local minimum from 390 to 750 nm, and its place is only rough.", "The lowest plasmon is taken as the first energy at which ε₁ rises through zero with an ε₂ under 2, or under 5 if that zero is sharp. The strongest peak of energy loss can lie far higher. Over 8 eV ε₁ often grazes zero, so the plasmon can be many eV wide, and another zero could have counted. Its energy hasn't been tested against measurement."], "structure": {"cell": {"a": 4.609, "c": 11.085}, "sites": [["Sr", "2a", 0, 0, 0], ["Sc", "2c", 0, 0.5, 0.25], ["Zr", "2d", 0, 0.5, 0.75], ["Pt", "4e", 0, 0, 0.3792]], "relaxed_in": "r²SCAN", "starting_structure": "a calculated one from the Alexandria database"}, "values": {"unscreened_plasma_energy_of_free_electrons_eV": 2.79, "polarisation_of_plasmon_and_onset": "none, as they are those of the mean ε", "lowest_plasmon_eV": 11.36, "interband_onset_eV": null, "reflectance_percent": {"450 nm": 36, "550 nm": 47, "633 nm": 44, "650 nm": 42}, "permittivity_at_633_nm": {"ε1": 5.5, "ε2": 15}, "dip_in_reflectance": {"wavelength_nm": 670, "reflectance_percent": 41}, "interband_ε2": {"0.5 eV": 62, "0.75 eV": 36, "1 eV": 18, "1.25 eV": 16, "1.5 eV": 15, "2 eV": 15, "3 eV": 8.0, "5 eV": 9.3}, "colour_CIELAB": {"L*": 74, "a*": -5, "b*": 10, "C*": 12}, "sunlight_absorbed_by_an_opaque_piece_percent": 51, "daylight_through_a_10_nm_film_percent": 31, "width_of_hyperbolic_range_eV": 0.0, "absorption_of_a_small_sphere_in_water_um2_per_um3": {"400 to 700 nm": 19, "700 to 1350 nm": 8.5}, "mean_interband_ε2_from_800_to_2500_nm": 27}, "ground_state": {"method": "r²SCAN", "program": "dft", "energy_above_hull_meV_per_atom": 47, "magnetic_order": "none"}, "notes_on_the_results": {"notes": ["The free electrons' plasma energy is 2.79 eV (2.7 across c and 2.9 along c). The mean ε₁ first rises through zero at 1.19 eV, but with an ε₂ of 16 that is too damped to count as a plasmon. The lowest zero that is sharp, or has little loss, is the plasmon at 11.36 eV.", "Up to 8 eV, the mean ε₂ of the transitions between bands has local peaks of 16 at 2.1 eV and 10 at 4.4 eV. It is already over 1 at 0.3 eV, the lowest energy that is looked at, so no onset is given. A clear window, in which it stays under 1 just above the plasmon, is looked for only where the plasmon lies under 5 eV.", "At 633 nm, depending on the polarisation, it reflects 42% across c and 48% along c, a contrast of 6 points.", "Between 0.5 and 5 eV, a small sphere of it in water absorbs with its most prominent peak at 3.68 eV, where its cross-section for each volume is 35 μm² per μm³ and ε is −2.1 + 5.9i for the polarisation that absorbs most. By 5 eV that cross-section has risen further, to 46. The sphere's plasmon needs ε₁ near −3.5 and a small ε₂.", "From 2.19 eV to 4.18 eV, ε₁ is negative for one polarisation and positive for another, and that is the widest of several such stretches. But to count as hyperbolic it has to be larger in size than ε₂ in both, and no such range is 0.05 eV wide. Within that stretch it comes nearest at 3.56 eV, where ε is 4.8 + 6.3i across c and −3.6 + 7.3i along c."]}, "run_times": {"this_property": ["r²SCAN single point with independent-particle optics (5 atoms, 512 k-points, 94 bands, k·p interpolation between the k-points): 61 s on 4 vCPUs (AMD EPYC)."]}}